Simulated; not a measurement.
{"formula": "Cs2TlSbBr6", "space_group": "P2_1/c", "property": "relaxed structure and formation energy", "method": {"name": "r²SCAN+rVV10", "program": "our DFT code"}, "notes": ["A learned potential took the relaxation's first steps, and DFT finished it. No distortion of lower symmetry was looked for, except any that an order of spins or orbitals brings, so the crystal may be unstable against one.", "The values with spin–orbit coupling rest on a further run, with no atom moved. All the others leave it out. In our tests on six compounds, our DFT code and VASP differed by 0.01 eV per atom on average in the coupling's effect on the formation energy.", "The hull is built from a list of measured and predicted phases of these elements, in the same method. Most of those were relaxed by a learned potential and then loosely by DFT, which in a few left the potential's cell as it was.", "Without spin–orbit coupling, which lowers free atoms of Tl, Pb, Bi and Po, the cohesive energy is too high.", "A label such as Br1 counts that element's sites, in the structure's order.", "The formation energy is relative to bcc Cs, hcp Tl, rhombohedral Sb and solid Br₂.", "Without spin–orbit coupling, the gap in r²SCAN+rVV10 of a halide of Tl or Pb is typically about 10% too narrow.", "With spin–orbit coupling a gap in r²SCAN+rVV10 is usually too narrow, so it needn't be nearer the real one than the gap without."], "structure": {"cell": {"a": 7.82, "b": 8.517, "c": 14.138, "beta": 123.98}, "sites": [["Cs", "4e", 0.2823, 0.0735, 0.7528], ["Tl", "2a", 0, 0, 0], ["Sb", "2d", 0.5, 0, 0.5], ["Br", "4e", 0.2008, 0.0056, 0.2646], ["Br", "4e", 0.234, 0.6765, 0.0328], ["Br", "4e", 0.3557, 0.2167, 0.0319]], "relaxed_in": "r²SCAN+rVV10", "before_relaxation": {"source": "a calculated one from the Alexandria database", "space_group": "P2_1/c", "cell": {"a": 8.246, "b": 8.597, "c": 14.483, "beta": 124.66}, "sites": [["Cs", "4e", 0.2692, 0.0622, 0.7508], ["Tl", "2a", 0, 0, 0], ["Sb", "2d", 0.5, 0, 0.5], ["Br", "4e", 0.1951, 0.0134, 0.2679], ["Br", "4e", 0.2579, 0.6859, 0.0372], ["Br", "4e", 0.3538, 0.2252, 0.0375]]}}, "values": {"formation_energy_eV_per_atom": -1.316, "energy_above_hull_meV_per_atom": 25, "cohesive_energy_eV_per_atom": 2.88, "band_gap_eV": 1.65, "gap_is_direct": true, "least_direct_gap_eV": 1.65, "density_g_per_cm3": 4.56, "volume_Å3_per_atom": 39.04, "magnetic_order": "none", "formation_energy_with_spin_orbit_eV_per_atom": -1.295, "band_gap_with_spin_orbit_eV": 1.17, "least_direct_gap_with_spin_orbit_eV": 1.17, "dimensions_of_bonding": 3, "is_polar": false, "nearest_neighbours_Å": {"Sb–Br": 2.8, "Tl–Br": 3.15, "Cs–Br": 3.61}, "neighbours": {"Cs": "9 Br at 3.61 to 4.24 Å [1 more Br at 4.99 Å]", "Tl": "6 Br (4 at 3.15 and 2 at 3.19 Å) [TlBr₆ octahedron, angles 84 to 96°]", "Sb": "6 Br (2 at 2.80 and 4 at 2.81 Å) [SbBr₆ octahedron]", "Br1": "1 Sb at 2.80 Å, 1 Tl at 3.15 Å (Sb–Br–Tl 161°) and 3 Cs (1 at 3.66, 1 at 3.71 and 1 at 4.24 Å)", "Br2": "1 Sb at 2.81 Å, 1 Tl at 3.19 Å (Sb–Br–Tl 149°) and 3 Cs (1 at 3.61, 1 at 3.89 and 1 at 3.90 Å)", "Br3": "1 Sb at 2.81 Å, 1 Tl at 3.15 Å (Sb–Br–Tl 152°) and 3 Cs (1 at 3.71, 1 at 3.85 and 1 at 3.91 Å)"}, "lowest_mixture_of_other_formulas": [{"formula": "Cs3Sb2Br9", "space_group": "P-3m1", "share_of_atoms": 0.467, "formation_energy_eV_per_atom": -1.349, "structure_is_from": "the Materials Project"}, {"formula": "Cs3SbBr6", "space_group": "P4_2/m", "share_of_atoms": 0.333, "formation_energy_eV_per_atom": -1.563, "structure_is_by_analogy": true}, {"formula": "TlBr", "space_group": "Pm-3m", "share_of_atoms": 0.2, "formation_energy_eV_per_atom": -0.954, "structure_is_from": "the Materials Project"}], "energy_above_that_mixture_meV_per_atom": 25}, "notes_on_the_results": {"notes": ["Through its 6 Br, Tl shares corners with 6 Sb. Through its 6 Br, Sb shares corners with 6 Tl. That count leaves out Cs.", "Another structure of this formula, one from the Materials Project in space group Fm-3m, lies 14 meV per atom above the crystal.", "No moments survive from a start with parallel spins.", "The band gap is direct, at Γ."], "on_the_method": {"known_error": "On compounds with a large volume per atom in our tests, it missed measured formation enthalpies by 0.06 eV per atom and volumes by 1.7% on average. Its competing phases and elements may have used any of our builds. Put on one zero, their energies agreed within 0.13 meV per atom in nine of ten, but about one magnetic run in fifty ended in another state."}}, "run_times": {"relaxation_and_ground_state": ["The learned potential PET-MAD, first guess at the structure, which DFT may not use (20 atoms): 14 s on 4 vCPUs (Intel Xeon).", "Our DFT code, r²SCAN+rVV10 single point (20 atoms, 12 k-points, spin-polarised): 12 s on 16 vCPUs (Intel Xeon).", "Our DFT code, r²SCAN+rVV10 single point (20 atoms, 8 k-points): 17 s on 4 vCPUs (Intel Xeon).", "Our DFT code, r²SCAN+rVV10 relaxation, 2 runs (20 atoms): 9 s (60 k-points, 2 steps) and 10 s (12 k-points, 6 steps) on 16 vCPUs (AMD EPYC).", "Our DFT code, r²SCAN+rVV10 single point with band energies, 2 runs (20 atoms, 12 k-points): 6 s (bands at 12 k-points) and 12 s (bands at 55 k-points) on 16 vCPUs (AMD EPYC).", "Our DFT code, r²SCAN+rVV10+SOC single point with band energies, 2 runs (20 atoms, 8 k-points): 13 s (bands at 11 k-points) and 15 s (with a search for the band edges over many further k-points) on 16 vCPUs (AMD EPYC).", "Together these used 23 vCPU-minutes."]}}